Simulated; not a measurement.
{"formula": "FeTa3(PO4)6", "space_group": "R3", "property": "surface energy and band edges", "of": {"face": "(1 1 -2 0)", "terminations": ["4 O, with P at 0.88 Å and 2 P at 1.51 Å beneath it as cut", "4 O, with P at 0.81 Å and P2O2 at 1.56 Å beneath it as cut"]}, "method": {"name": "r²SCAN+U (U = 2.5 eV on Fe) on a slab, with HSE06 for the band edges that are marked so", "program": "dft"}, "notes": ["The cut isn't flat, but goes round some atoms.", "The cut breaks 5.4 Ta–O (1.94 to 1.98 Å) and 1.8 Fe–O (1.98 to 2.01 Å) bonds per nm², for the two new faces together.", "The slab's two sides differ, so its energy and stress are their means, and any pair of numbers is in the order of the terminations.", "With a U, the d or f electrons at a face may have several states, and no other was sought.", "The slab is bare and stoichiometric. A learned potential (PET-OMat) chose its cut and starting positions, from which r²SCAN+U relaxed it, with its middle held.", "The values leave out spin–orbit coupling.", "The remaining notes are on the crystal's structure and ground state.", "In our tests on oxides, the gap in r²SCAN with a U missed measured ones by 0.5 eV on average, and was about as often too wide as too narrow.", "r²SCAN+U can choose the wrong magnetic order, or give one to a crystal that really has none."], "caution": "Some of these results are doubtful; see the notes after them.", "structure": {"cell": {"a": 8.631, "c": 22.273}, "sites": [["Fe", "3a", 0, 0, 0.001], ["Ta", "3a", 0, 0, 0.2174], ["Ta", "3a", 0, 0, 0.5004], ["Ta", "3a", 0, 0, 0.7157], ["P", "9b", 0.0029, 0.2803, 0.1065], ["P", "9b", 0.0039, 0.717, 0.6092], ["O", "9b", 0.0119, 0.8229, 0.5525], ["O", "9b", 0.0169, 0.824, 0.2669], ["O", "9b", 0.0473, 0.2086, 0.7636], ["O", "9b", 0.0537, 0.21, 0.0534], ["O", "9b", 0.1512, 0.4749, 0.1185], ["O", "9b", 0.1756, 0.7179, 0.6171], ["O", "9b", 0.1614, 0.4717, 0.8309], ["O", "9b", 0.1753, 0.711, 0.3296]], "relaxed_in": "r²SCAN+U (U = 2.5 eV on Fe)", "starting_structure": "a guess, made by putting other elements into another crystal's structure, and relaxing or resizing it with learned potentials", "slab": {"atoms": 170, "thickness_A": 21.6, "surface_cell": {"a": 8.94, "b": 12.43, "gamma": 87.2}}}, "values": {"mean_surface_energy_J_per_m2": null, "ionisation_energy_eV": null, "electron_affinity_eV": null}, "ground_state": {"method": "r²SCAN+U", "program": "dft", "energy_above_hull_meV_per_atom": 0, "magnetic_order": "ferromagnetic", "kind_of_order_is_decided_in_this_method": false}, "notes_on_the_results": {"notes": ["The slab, or the cell that it's set against, may not have kept the crystal's state of spins and orbitals, since the slab has under a quarter of that cell's gap. So its figures are unreliable, and none is given as a value.", "The remaining notes are on the crystal's structure and ground state.", "The magnetic order is undecided, since the lowest states are too close to rank with confidence. The spins lie 8.6 Å or more apart and hardly couple, so they would be paramagnetic at all but the lowest temperatures."], "on_the_method": {"known_error": "None applies, since it gives no value."}}, "run_times": {"this_property": ["The learned potential PET-OMat, first guess at the structure, which DFT may not use (34 atoms): 11 s on 4 vCPUs (Intel Xeon).", "The learned potential PET-OMat, screening and relaxations of candidate slabs, 7 runs: from 8 s (at most 96 atoms) to 16 min (at most 200 atoms, 11 faces) on 16 vCPUs (AMD EPYC), summing to 33 min.", "r²SCAN+U single point, 26 runs (spin-polarised): from 37 s (34 atoms, 36 k-points) to 44 min (102 atoms, 49 k-points, cell with vacuum) on 16 vCPUs (Intel Xeon), summing to 5.8 h.", "r²SCAN+U single point, 4 runs (170 atoms, 35 k-points, spin-polarised, cell with vacuum): 32 to 55 min each on 32 vCPUs (Intel Xeon), summing to 2.7 h.", "r²SCAN+U relaxation in a fixed cell, 7 runs (spin-polarised, cell with vacuum): from 3.7 min (68 atoms, 4 k-points, 11 steps) to 28 min (102 atoms, 25 k-points, 8 steps) on 16 vCPUs (Intel Xeon), summing to 1.8 h.", "r²SCAN+U relaxation in a fixed cell (170 atoms, 15 k-points, spin-polarised, cell with vacuum, 8 steps): 27 min on 32 vCPUs (Intel Xeon).", "r²SCAN+U single point with band energies, 2 runs (spin-polarised, cell with vacuum): 31 min (170 atoms, 12 k-points, bands at 17 k-points) and 32 min (102 atoms, 49 k-points, bands at 20 k-points) on 16 vCPUs (Intel Xeon).", "r²SCAN+U single point with band energies (34 atoms, 16 k-points, bands at 1 k-point, spin-polarised): 39 s on 4 vCPUs (Intel Xeon).", "r²SCAN+U single point with band energies (170 atoms, 35 k-points, bands at 17 k-points, spin-polarised, cell with vacuum): 42 min on 32 vCPUs (Intel Xeon).", "HSE06 single point with band energies (34 atoms, 16 k-points, bands at 3 k-points, spin-polarised): 3.8 min on 16 vCPUs (Intel Xeon).", "HSE06 single point, 2 runs (spin-polarised, cell with vacuum): 13 min (102 atoms, 4 k-points) and 18 min (68 atoms, 9 k-points) on 16 vCPUs (Intel Xeon).", "HSE06 single point (102 atoms, 6 k-points, spin-polarised, cell with vacuum): 19 min on 32 vCPUs (Intel Xeon).", "Together these used 290 vCPU-hours.", "These runs were for 6 cuts of its faces together."]}}